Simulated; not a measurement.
{"formula": "Co3Ni2Rh2", "space_group": "C2/m", "property": "electric field gradients and quadrupole couplings", "method": {"name": "r²SCAN", "program": "our DFT code", "known_error": "In our tests on 74 crystals, none a known magnet or with a U, 83 quadrupole couplings lay typically 10% from the measured ones, but small ones can be far off, and in four salts with nearly degenerate d orbitals Fe's Mössbauer splittings were mostly 1.6 to 3 times too large."}, "notes": ["The gradients are for atoms at rest. Vzz is the tensor's principal value of largest size. A coupling is the size of eQVzz/h, for the isotope's tabulated quadrupole moment Q (Stone, IAEA, INDC(NDS)-0833, 2021). A site's number counts its element's sites in the structure's order.", "The gradient at Ni is less sure than the known error says. In our repeats of gradients over 0.3 × 10²¹ V/m² that passed our other checks, our DFT code's and VASP's sizes differed by over a quarter at 17 of 48 sites of Ni and 12 of 44 of Ir, against 4% of all others.", "The gradients are those of the magnetic state, whose order, uneven filling of the orbitals or slight distortion can give a site a gradient or an asymmetry that the structure's symmetry forbids. Where it makes a site's atoms differ, the largest is given. An NQR line leaves out the hyperfine field of that order, which would split it.", "The remaining notes are on the crystal's structure and ground state.", "r²SCAN puts the magnetic metals Cr, Fe and Co too low in energy beside many of their compounds, so one that has been made can seem unstable, most of all where that element is among its competing phases.", "r²SCAN can give a metal moments that are too large, or that the real one lacks, and can choose the wrong order."], "caution": "Some of these results are doubtful; see the notes after them.", "structure": {"cell": {"a": 8.045, "b": 3.594, "c": 5.776, "beta": 98.34}, "sites": [["Co", "2a", 0, 0, 0], ["Co", "4i", 0.2859, 0, 0.855], ["Ni", "4i", 0.1465, 0, 0.4286], ["Rh", "4i", 0.427, 0, 0.2785]], "relaxed_in": "r²SCAN", "starting_structure": "a calculated one from the Alexandria database"}, "values": {"sites": {"Co1": {"Vzz_1e21_V_per_m2": 2.59, "asymmetry": 0.63, "Vzz_axis": "at 52° to its shortest bond (to Rh)", "isotope": "59Co", "quadrupole_coupling_size_MHz": 26.3, "highest_NQR_line_MHz": 5.41}, "Co2": {"Vzz_1e21_V_per_m2": 1.63, "asymmetry": 0.35, "Vzz_axis": "along its bonds to Ni and Rh", "isotope": "59Co", "quadrupole_coupling_size_MHz": 16.6, "highest_NQR_line_MHz": 3.51}, "Ni": {"Vzz_1e21_V_per_m2": -0.63, "asymmetry": 0.48, "isotope": "61Ni", "quadrupole_coupling_size_MHz": 2.48, "highest_NQR_line_MHz": 1.29}, "Rh": {"Vzz_1e21_V_per_m2": -1.23, "asymmetry": 0.41}}}, "ground_state": {"method": "r²SCAN", "program": "our DFT code", "energy_above_hull_meV_per_atom": 29, "magnetic_order": "ferromagnetic"}, "notes_on_the_results": {"notes": ["By Löwdin's projections, Co1's d orbitals hold 7.66 electrons, and dxy + dx²−y² − (dxz + dyz)/2 − dz² is +0.10, with z along the axis of Vzz; Co2's d orbitals hold 7.66 electrons, and dxy + dx²−y² − (dxz + dyz)/2 − dz² is +0.08, with z along the axis of Vzz. These counts move charge from anions to cations, so they compare only between sites with like neighbours, and to about 0.03 electron. A positive imbalance makes Vzz more positive, but uneven p orbitals, which aren't counted, often outweigh it.", "At Ni and Rh, a coarser mesh of k-points may change the gradient by up to a quarter, or by 0.04 × 10²¹ V/m² where it is small.", "The remaining notes are on the crystal's structure and ground state.", "The ground state leaves out spin–orbit coupling, which is strong on Rh, and can change or remove the moments, and with them the order and any gap."]}, "run_times": {"this_property": ["Our DFT code, r²SCAN single point with electric field gradients, 2 runs (7 atoms, spin-polarised): 2.1 min (2,400 k-points) and 4.3 min (5,082 k-points) on 16 vCPUs (AMD EPYC).", "Our DFT code, r²SCAN single point (7 atoms, 1,296 k-points, spin-polarised): 86 s on 16 vCPUs (AMD EPYC).", "Together these used 2.1 vCPU-hours."]}}